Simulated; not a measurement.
{"formula": "PuPO4", "space_group": "P2_1/c", "property": "Raman spectrum", "method": {"name": "harmonic modes at Γ, from force constants by displacements in r²SCAN", "program": "The DFT code, with our own scripts for the modes and their symmetries", "known_error": "In our tests on 11 magnets with a gap, ten of them with a U, half of 62 measured Raman lines were met within 1.2%, and nine in ten within 3.8%."}, "notes": ["Only a few kinds of bond are examined in naming a mode's motion, so it may also stretch others.", "Scattering by magnons is left out.", "The vibrations are calculated without spin–orbit coupling, which can shift them with such heavy atoms.", "We haven't tested the vibrations of any compound of Np, Pu, Am or Cm against measurement.", "The remaining notes are on the crystal's structure and ground state.", "A partly filled 5f shell has several states in r²SCAN, and a calculation can end in one that is up to 0.1 eV per atom above the lowest, with another gap and another ranking of the magnetic orders.", "r²SCAN puts the filled 5f levels of plutonium too high and the empty ones too low, so the real gap may be much wider than r²SCAN's, as it was by 1.5 to 2 eV in our tests of three dioxides.", "With spin–orbit coupling a gap in r²SCAN is usually too narrow, so it needn't be nearer the real one than the gap without.", "r²SCAN can choose the wrong magnetic order, or give one to a crystal that really has none."], "caution": "The crystal's structure or ground state is in some doubt; see the notes after the results.", "values": {"lines_allowed_by_symmetry": 36, "strongest_line_cm-1": null, "strongest_line_percent_of_area": null, "strongest_line_efficiency_1e-9_per_cm_per_sr": null, "total_efficiency_1e-9_per_cm_per_sr": null, "lines": [{"frequency_cm-1": 68, "symmetry": "Ag", "kinetic_energy_and_motion": "Pu 90%"}, {"frequency_cm-1": 72, "symmetry": "Bg", "kinetic_energy_and_motion": "Pu 87%"}, {"frequency_cm-1": 76, "symmetry": "Ag", "kinetic_energy_and_motion": "Pu 89%"}, {"frequency_cm-1": 87, "symmetry": "Ag", "kinetic_energy_and_motion": "Pu 89%"}, {"frequency_cm-1": 104, "symmetry": "Bg", "kinetic_energy_and_motion": "Pu 95%"}, {"frequency_cm-1": 109, "symmetry": "Bg", "kinetic_energy_and_motion": "Pu 83%"}, {"frequency_cm-1": 144, "symmetry": "Ag", "kinetic_energy_and_motion": "O 80%"}, {"frequency_cm-1": 145, "symmetry": "Bg", "kinetic_energy_and_motion": "O 80%; turns PO₄ groups"}, {"frequency_cm-1": 168, "symmetry": "Ag", "kinetic_energy_and_motion": "O 66%, P 25%; shifts PO₄ groups"}, {"frequency_cm-1": 176, "symmetry": "Bg", "kinetic_energy_and_motion": "O 89%; turns PO₄ groups"}, {"frequency_cm-1": 188, "symmetry": "Ag", "kinetic_energy_and_motion": "O 71%, P 22%; shifts PO₄ groups"}, {"frequency_cm-1": 217, "symmetry": "Bg", "kinetic_energy_and_motion": "O 72%, P 26%; shifts PO₄ groups"}, {"frequency_cm-1": 218, "symmetry": "Ag", "kinetic_energy_and_motion": "O 85%; turns PO₄ groups"}, {"frequency_cm-1": 229, "symmetry": "Bg", "kinetic_energy_and_motion": "O 74%, P 22%; shifts PO₄ groups"}, {"frequency_cm-1": 252, "symmetry": "Bg", "kinetic_energy_and_motion": "O 77%, P 22%; shifts PO₄ groups"}, {"frequency_cm-1": 253, "symmetry": "Ag", "kinetic_energy_and_motion": "O 86%; turns PO₄ groups"}, {"frequency_cm-1": 274, "symmetry": "Bg", "kinetic_energy_and_motion": "O 79%, P 18%; stretches Pu–O"}, {"frequency_cm-1": 281, "symmetry": "Ag", "kinetic_energy_and_motion": "O 96%; turns PO₄ groups"}, {"frequency_cm-1": 388, "symmetry": "Bg", "kinetic_energy_and_motion": "O 99%; bends PO₄ groups"}, {"frequency_cm-1": 405, "symmetry": "Ag", "kinetic_energy_and_motion": "O 99%; bends PO₄ groups"}, {"frequency_cm-1": 458, "symmetry": "Ag", "kinetic_energy_and_motion": "O 98%; bends PO₄ groups"}, {"frequency_cm-1": 506, "symmetry": "Bg", "kinetic_energy_and_motion": "O 97%; bends PO₄ groups"}, {"frequency_cm-1": 525, "symmetry": "Ag", "kinetic_energy_and_motion": "O 74%, P 26%; bends PO₄ groups"}, {"frequency_cm-1": 549, "symmetry": "Bg", "kinetic_energy_and_motion": "O 81%, P 18%; bends PO₄ groups"}, {"frequency_cm-1": 559, "symmetry": "Ag", "kinetic_energy_and_motion": "O 73%, P 27%; bends PO₄ groups"}, {"frequency_cm-1": 573, "symmetry": "Bg", "kinetic_energy_and_motion": "O 77%, P 22%; bends PO₄ groups"}, {"frequency_cm-1": 608, "symmetry": "Ag", "kinetic_energy_and_motion": "O 71%, P 29%; bends PO₄ groups"}, {"frequency_cm-1": 611, "symmetry": "Bg", "kinetic_energy_and_motion": "O 75%, P 25%; bends PO₄ groups"}, {"frequency_cm-1": 958, "symmetry": "Bg", "kinetic_energy_and_motion": "O 98%; stretches P–O symmetrically"}, {"frequency_cm-1": 967, "symmetry": "Ag", "kinetic_energy_and_motion": "O 99%; stretches P–O symmetrically"}, {"frequency_cm-1": 994, "symmetry": "Ag", "kinetic_energy_and_motion": "O 59%, P 41%; stretches P–O antisymmetrically"}, {"frequency_cm-1": 1011, "symmetry": "Ag", "kinetic_energy_and_motion": "O 61%, P 39%; stretches P–O antisymmetrically"}, {"frequency_cm-1": 1020, "symmetry": "Bg", "kinetic_energy_and_motion": "O 58%, P 42%; stretches P–O antisymmetrically"}, {"frequency_cm-1": 1050, "symmetry": "Bg", "kinetic_energy_and_motion": "O 58%, P 42%; stretches P–O antisymmetrically"}, {"frequency_cm-1": 1051, "symmetry": "Ag", "kinetic_energy_and_motion": "O 58%, P 42%; stretches P–O antisymmetrically"}, {"frequency_cm-1": 1071, "symmetry": "Bg", "kinetic_energy_and_motion": "O 58%, P 42%; stretches P–O antisymmetrically"}], "optical_modes_by_where_symmetry_allows_them": {"Raman": "18Ag + 18Bg", "infrared": "17Au + 16Bu"}}, "structure": {"cell": {"a": 6.428, "b": 7.023, "c": 8.133, "beta": 126.36}, "sites": [["Pu", "4e", 0.1838, 0.1658, 0.2864], ["P", "4e", 0.3051, 0.6655, 0.1909], ["O", "4e", 0.1117, 0.6669, 0.6117], ["O", "4e", 0.1925, 0.509, 0.2495], ["O", "4e", 0.3306, 0.6062, 0.0212], ["O", "4e", 0.4174, 0.2189, 0.1315]], "relaxed_in": "r²SCAN", "starting_structure": "a calculated one from the Materials Project"}, "ground_state": {"method": "r²SCAN", "program": "dft", "energy_above_hull_meV_per_atom": 0, "magnetic_order": "ferromagnetic", "kind_of_order_is_decided_in_this_method": false}, "notes_on_the_results": {"notes": ["The lines' areas aren't calculated. The DFT code gives a magnet's only in a GGA, and in PBEsol without a U this one has no gap, or almost none.", "A separate calculation of its harmonic spectrum, by frozen waves, found no imaginary mode at its own wavevectors.", "The remaining notes are on the crystal's structure and ground state.", "The ground state's moments on plutonium are the spins alone, without the orbital moments that spin–orbit coupling brings. The real moments on plutonium, and their order, may be quite different, or they may vanish.", "The magnetic order is undecided, since the lowest states are too close to rank with confidence."]}, "run_times": {"this_property": ["r²SCAN finite-difference Γ-point phonons with their ground state (24 atoms, 90 k-points, spin-polarised): 24 min on 16 vCPUs (AMD EPYC).", "PBEsol single point (24 atoms, 36 k-points, spin-polarised): 65 s on 4 vCPUs (Intel Xeon).", "Together these used 6.4 vCPU-hours."]}}